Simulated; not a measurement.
{"formula": "Ti4AlSn", "space_group": "C2/m", "property": "Bader charges", "method": {"name": "r²SCAN, with Bader's analysis of the density", "program": "our DFT code", "known_error": "In our tests on over 100 crystals, our DFT code's and VASP's mean charges of an element differed by 0.01 e in the median, and by about 0.3 e at most, in perchlorates, where our DFT code's match a calculation with all the electrons."}, "notes": ["Sites are numbered by element in the order of the structure's list, and are given only where an element's atoms differ by 0.05 e or more.", "A Bader charge is not an oxidation state: in a salt it's usually smaller, and in an alloy it also counts how the atoms share the space.", "Our own script averages the atoms' charges, and gives any maximum of the density on a bond between two like atoms of a non-metal or metalloid to those atoms.", "Electrons between the atoms, as in an electride, count as an atom's unless the density has a maximum there.", "The values leave out spin–orbit coupling."], "structure": {"cell": {"a": 9.911, "b": 3.099, "c": 7.336, "beta": 111.71}, "sites": [["Ti", "4i", 0.3312, 0, 0.6719], ["Ti", "4i", 0.3322, 0, 0.1599], ["Al", "2a", 0, 0, 0], ["Sn", "2c", 0, 0, 0.5]], "relaxed_in": "r²SCAN", "starting_structure": "a calculated one from the Alexandria database"}, "values": {"mean_charges_e": {"Ti": 0.55, "Al": -0.95, "Sn": -1.26}, "charges_of_unlike_sites_e": {"Ti1": 0.58, "Ti2": 0.52}, "mean_basin_volumes_Å3": {"Ti": 14.5, "Al": 21.0, "Sn": 25.6}}, "ground_state": {"method": "r²SCAN", "program": "our DFT code", "energy_above_hull_meV_per_atom": 69, "magnetic_order": "none"}, "run_times": {"this_property": ["Our DFT code, r²SCAN single point with Bader charges (6 atoms, 864 k-points): 24 s on 16 vCPUs (AMD EPYC)."]}}